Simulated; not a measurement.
{"formula": "PbS", "space_group": "Fm-3m", "property": "the elastic constants, and the bulk, shear and Young's moduli", "method": {"name": "small strains, starting from the crystal as relaxed in r²SCAN+rVV10", "program": "our DFT code", "run_in": "r²SCAN+rVV10", "as_run": ["Our DFT code strained the relaxed crystal, in r²SCAN+rVV10."], "in_general": "The cell is strained slightly along each independent direction, its atoms are relaxed, and the elastic constants are read from the stresses, in the ground state's own method and magnetic order. The moduli are Hill's means for a dense polycrystal at 0 K. They say how a perfect crystal gives at first, and nothing of when it yields or breaks. Our DFT code, VASP or ABINIT gives the forces and stresses, and our own scripts fit the constants to them. Outside our DFT code they also relax the atoms, and they correct VASP's stress for its cutoff."}, "notes": ["Our DFT code strained the relaxed crystal, in r²SCAN+rVV10."], "caution": "Some of these results are doubtful; see the notes after them.", "values": {"bulk_modulus_in_GPa": 61, "shear_modulus_in_GPa": 33, "Young's_modulus_in_GPa": 84}, "structure": {"cell": {"a": 5.941}, "sites": [["Pb", "4a", 0, 0, 0], ["S", "4b", 0.5, 0.5, 0.5]], "relaxed_in": "r²SCAN+rVV10", "starting_structure": "a measured one from the Crystallography Open Database"}, "notes_on_the_results": {"notes": ["Elastic constants in GPa (atoms relaxed under strains of about 1%): C₁₁ = 149, C₁₂ = 16.7, C₄₄ = 20.1.", "A polycrystal, by Hill's mean: bulk modulus 60.8 GPa, shear modulus 33.1 GPa, Young's modulus 84.2 GPa, Poisson's ratio 0.27. The crystal is so anisotropic that the mean is only a rough guide, since Reuss's and Voigt's bounds put the shear modulus between 27.8 and 38.5 GPa."]}, "run_times": {"this_calculation": ["Our DFT code, r²SCAN+rVV10 relaxation in a fixed cell for the elastic constants, 2 runs (2 atoms, 1,024 k-points, 1 step): 7 to 8 s each on 4 vCPUs (Intel Xeon)."]}}